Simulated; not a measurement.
{"formula": "La4SiPS2", "space_group": "P2/m", "property": "Bader charges", "method": {"name": "r²SCAN+rVV10, with Bader's analysis of the density", "program": "our DFT code", "known_error": "In our tests on over 100 crystals, our DFT code's and VASP's mean charges of an element differed by 0.01 e in the median, and by about 0.3 e at most, in perchlorates, where our DFT code's match a calculation with all the electrons."}, "notes": ["A Bader charge is not an oxidation state: in a salt it's usually smaller, and in an alloy it also counts how the atoms share the space.", "Our own script averages the atoms' charges, and gives any maximum of the density on a bond between two like atoms of a non-metal or metalloid to those atoms.", "Electrons between the atoms, as in an electride, count as an atom's unless the density has a maximum there."], "structure": {"cell": {"a": 7.355, "b": 4.266, "c": 7.387, "beta": 109.62}, "sites": [["La", "2m", 0.2445, 0, 0.7478], ["La", "2n", 0.2479, 0.5, 0.2505], ["Si", "1a", 0, 0, 0], ["P", "1f", 0, 0.5, 0.5], ["S", "1e", 0.5, 0.5, 0], ["S", "1g", 0.5, 0, 0.5]], "relaxed_in": "r²SCAN+rVV10", "starting_structure": "a calculated one from the Alexandria database"}, "values": {"mean_charges_e": {"La": 1.63, "Si": -1.84, "P": -1.79, "S": -1.45}, "mean_basin_volumes_Å3": {"La": 22.9, "Si": 34.4, "P": 32.3, "S": 30.0}}, "ground_state": {"method": "r²SCAN+rVV10", "program": "our DFT code", "energy_above_hull_meV_per_atom": 24, "magnetic_order": "none"}, "run_times": {"this_property": ["Our DFT code, r²SCAN+rVV10 single point with Bader charges (8 atoms, 384 k-points): 13 s on 16 vCPUs (AMD EPYC)."]}}